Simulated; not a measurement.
{"material": "amorphous Hf₉₁Zr₉ oxynitride with 7% N", "nominal_atomic_percent": {"Hf": 31.03, "N": 4.61, "O": 61.29, "Zr": 3.07}, "how_its_cells_were_made": "The learned potential PET-MAD-S 1.6 cooled 6 melts of about 99 atoms (starting temperature 4300 to 4500 K) at 94 to 300 K/ps, with its pressure corrected to DFT's, to 45% of their starting temperature, and then to 300 K in a few ps. VASP, in r²SCAN+rVV10 without spin, then relaxed each glass's atoms and volume at 0 K. Springs kept the hot anions from pairing. So fast a quench leaves more disorder than a real glass has, and the composition may really crystallise or unmix.", "cell": "Number 3 of 6. One cell's values scatter about the glass's.", "atoms_in_the_cell": {"Hf": 32, "N": 6, "O": 61, "Zr": 3}, "structure": {"method": "A learned potential's quench, last relaxed in r²SCAN+rVV10 by our DFT code.", "cubic_cell_side_angstrom": 10.853, "positions_angstrom": {"Hf": [[1.97, 4.29, 2.7], [8.16, 1.78, 4.68], [1.65, 9.77, 0.01], [5.68, 3.58, 3.44], [5.05, 8.63, 10.39], [8.25, 4.48, 8.75], [10.52, 10.02, 7.81], [5.25, 8.18, 6.52], [0.32, 2.09, 8.72], [5.86, 3.12, 6.86], [9.93, 10.01, 2.98], [9.85, 2.71, 0.71], [8.98, 10.19, 10.79], [4.82, 5.73, 8.47], [9.8, 6.73, 2.91], [5.16, 0.36, 5.67], [2.72, 2.65, 10.85], [6.43, 3.11, 0.11], [2.1, 7.77, 2.69], [5.88, 7.23, 3.01], [7.69, 6.42, 0.35], [7.9, 8.17, 8.28], [2.75, 2.79, 6.59], [3.48, 0.54, 2.08], [0.09, 6.99, 10.07], [4.34, 5.42, 0.89], [1.92, 7.21, 6.73], [6.59, 0.41, 2.05], [0.52, 1.94, 3.45], [10.73, 4.34, 5.73], [2.22, 10.12, 5.23], [7.83, 9.26, 5.31]], "N": [[7.26, 7.37, 6.36], [3.87, 6.79, 7.03], [2.2, 2.14, 2.19], [6.51, 9.94, 6.85], [3.09, 0.63, 0.0], [4.82, 1.37, 7.54]], "O": [[5.4, 10.39, 9.43], [1.45, 7.72, 0.46], [5.85, 7.74, 8.6], [7.21, 1.55, 6.47], [10.33, 8.82, 9.58], [2.48, 8.2, 4.63], [3.22, 9.11, 9.65], [0.82, 0.0, 3.94], [5.09, 1.9, 1.97], [1.13, 9.15, 6.72], [9.86, 1.26, 2.29], [7.64, 8.4, 10.45], [0.91, 3.42, 7.22], [9.74, 1.1, 10.24], [4.02, 6.56, 10.1], [9.07, 4.65, 6.88], [1.08, 5.88, 5.66], [8.38, 10.2, 8.79], [2.46, 9.63, 1.91], [0.78, 2.72, 10.68], [3.92, 6.88, 2.41], [8.82, 6.45, 9.18], [1.19, 10.82, 9.05], [3.92, 4.36, 2.93], [0.18, 8.35, 3.0], [10.82, 3.63, 2.26], [3.89, 9.77, 6.56], [5.25, 9.92, 1.4], [1.0, 6.04, 2.88], [8.77, 8.36, 3.78], [9.11, 10.81, 4.73], [7.17, 1.18, 0.21], [4.66, 2.55, 5.17], [2.5, 2.24, 8.76], [6.91, 2.78, 8.84], [7.37, 2.34, 2.9], [6.56, 4.99, 7.37], [2.44, 4.69, 0.78], [10.17, 1.0, 7.38], [3.76, 0.07, 4.14], [6.01, 5.64, 4.17], [9.76, 6.46, 0.84], [7.76, 6.59, 2.37], [6.07, 4.52, 1.61], [9.87, 3.53, 9.22], [10.68, 9.98, 0.99], [6.65, 0.2, 4.18], [1.06, 6.63, 8.43], [9.94, 2.67, 4.8], [2.26, 0.9, 6.49], [6.52, 5.24, 9.92], [1.63, 3.36, 4.7], [9.41, 5.52, 4.47], [9.22, 8.84, 6.81], [8.29, 4.0, 0.26], [8.19, 10.05, 1.82], [4.11, 4.06, 7.48], [4.52, 3.65, 10.48], [5.81, 7.16, 0.9], [7.02, 3.58, 5.12], [5.81, 8.54, 4.49]], "Zr": [[6.76, 0.58, 8.37], [7.66, 5.59, 5.57], [3.41, 0.24, 8.67]]}}, "density": {"method": "The volume that VASP's r²SCAN+rVV10 gave after the learned potential's quench.", "known_error": "It was 4% from the measured density (root mean square) in 45 oxide glasses and dense films.", "g_per_cm3": 9.15}, "thermal_conductivity": {"method": "Calculated by the harmonic theory of Allen and Feldman, in r²SCAN+rVV10 without spin, by our plane-wave PAW DFT code. That relaxed the cell's atoms again at its volume, to 0.003 eV/Å, and found its force constants by perturbation theory, at 500 eV and Γ. They were interpolated to 4×4×4 wavevectors, with the long-ranged forces of the Born charges. A mode's diffusivity sums its couplings to the others by the heat flux, and we gave that sum's delta function a Gaussian's standard deviation of 1.1 meV, which is four spacings of the lower half of the modes. The modes have Bose–Einstein statistics, and the structure is frozen at every temperature. Anharmonicity, the long free paths of sound waves, any electrons' heat and a film's interfaces are left out.", "known_error": "It usually reads low, and it failed its check on films. For about 55 bulk oxide glasses at room temperature, it gave a median 0.8 of the measured value, and 0.65 to 1.1 for eight in ten. About a quarter of those were measured as diffusivities, which we multiplied by our own heat capacities. For 19 oxide and nitride films the median was 0.8 too, but that range was 0.5 to 1.6, and it predicted the changes between one laboratory's films no better than assuming none. In–Zn and In–Ga–Zn oxides read 0.45 to 0.75, and no oxide of Hf or Zr could be checked. Other temperatures are nearly unchecked, and the cold values can be much lower still, as Si₃N₄'s was at 100 K.", "at_300_k_w_per_m_k": 0.814, "along_x_y_and_z_at_300_k_w_per_m_k": [0.858, 0.774, 0.811], "by_temperature_w_per_m_k": {"100 K": 0.397, "150 K": 0.55, "200 K": 0.667, "250 K": 0.753, "300 K": 0.814, "400 K": 0.891, "500 K": 0.934, "600 K": 0.959}}, "dielectric_response": {"method": "Perturbation theory in r²SCAN+rVV10 by our DFT code, on a shifted 2×2×2 mesh, with the ions' part from the harmonic modes at Γ. One soft mode can dominate that part in a cell.", "known_error": "These weren't themselves checked against measurements. In 356 oxide cells both constants were a median 2% above those of a method in VASP, whose static constant erred by about 25% against measured oxides. That one was 1.6 to 1.8 times too high for five of nine films with much La or Zr, and only 0.4 to 0.6 of the four highest measured constants, those of Nb₂O₅, SrTa₂O₆, LaLuO₃ and a bismuth borate.", "electronic_dielectric_constant": 4.66, "static_dielectric_constant": 23.7, "mean_born_charges_e": {"Hf": 4.99, "N": -3.2, "O": -2.55, "Zr": 5.04}}, "notes_on_the_results": {"remarks": ["2 of the 6 melts showed Bragg peaks at first, and ended amorphous only when cooled again, faster."]}, "run_times": ["r²SCAN+rVV10 relaxation, perturbation theory with a field and Allen–Feldman sums in our DFT code (102 atoms): 995 s on 16 vCPUs (AMD EPYC)."]}